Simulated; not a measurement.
{"formula": "YCuSnTeSe2", "space_group": "Cmcm", "property": "Mössbauer parameters", "of": {"nucleus": "119Sn"}, "method": {"name": "r²SCAN+rVV10", "program": "dft", "known_error": "In our tests its isomer shifts missed 27 measured ones by 0.12 mm/s on average, and its splittings were typically a quarter off, and too large for tin(II)."}, "notes": ["The parameters are for atoms at rest. Velocities are for the γ ray of 23.87 keV. The splitting has the sign of eQVzz, for the excited level's tabulated quadrupole moment Q of −132 mb (Stone, IAEA, INDC(NDS)-0833, 2021).", "The isomer shift is against CaSnO₃ or SnO₂, from the density at the nucleus by a straight line that is fitted to the measured shifts of 27 sites. How well it ranks similar crystals hasn't been tested.", "Spin–orbit coupling is left out, which can move the gradients at and beside Sn and Te. In our tests it moved some heavy elements' by next to nothing, and Bi's in Bi₂Se₃ by over half.", "The remaining notes are on the crystal's structure and ground state.", "r²SCAN+rVV10 puts Cu's and Ag's filled d levels too high, so such a compound's gap is typically 0.6 to 1.1 eV too narrow, and can close."], "values": {"sites": {"Sn": {"isomer_shift_mm_per_s": 3.85, "quadrupole_splitting_mm_per_s": -0.34, "Vzz_1e21_V_per_m2": 4.05, "asymmetry": 0.37, "Vzz_axis": "along c"}}}, "structure": {"cell": {"a": 4.068, "b": 13.52, "c": 11.079}, "sites": [["Y", "4a", 0, 0, 0], ["Cu", "4c", 0, 0.4684, 0.25], ["Sn", "4c", 0, 0.7841, 0.25], ["Te", "4c", 0, 0.0943, 0.25], ["Se", "8f", 0, 0.3626, 0.0706]], "relaxed_in": "r²SCAN+rVV10", "starting_structure": "a calculated one from the Open Quantum Materials Database"}, "ground_state": {"method": "r²SCAN+rVV10", "program": "dft", "energy_above_hull_meV_per_atom": 88, "magnetic_order": "none"}, "notes_on_the_results": {"notes": ["By Löwdin's projections, Sn's valence shell holds 1.93 s and 1.66 p electrons, of which the p orbital along the axis of Vzz holds 0.50 electrons, and the two across it 0.58 each on average. These counts move charge from anions to cations, so they compare only between sites with like neighbours, and to about 0.03 electron. In our tests an imbalance of under 0.2 electron followed the gradient poorly. In a few test crystals an s electron was worth about +3.6 mm/s of shift, and a p electron −0.4."]}, "run_times": {"this_property": ["r²SCAN+rVV10 single point with electric field gradients (12 atoms, 144 k-points): 43 s on 4 vCPUs (Intel Xeon).", "r²SCAN+rVV10 single point (12 atoms, 144 k-points): 44 s on 4 vCPUs (AMD EPYC).", "Together these used 5.8 vCPU-minutes."]}}